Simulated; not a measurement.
{"formula": "K2SrP4O12", "space_group": "I-4", "property": "point defect", "of": {"defect": "interstitial Sr"}, "method": {"name": "HSE06 supercell at one k-point, with the atoms held where r²SCAN left them after a search in PBEsol, and corrected for its size", "program": "VASP 6.6.1, with our DFT code for the band gap and the permittivities, and pydefect 0.10.1 for the correction", "known_error": "This sort of defect wasn't checked systematically, but donors' levels deeper than 0.1 eV were 0.3 eV from measured ones on average, and anion vacancies' 0.5 eV."}, "notes": ["Only a few of its possible places were calculated, so a lower one may have been missed. Only the nearest neighbours are listed, so longer bonds may be left out.", "The remaining notes are on the crystal's structure and ground state.", "The gap in r²SCAN is typically 20 to 30% too narrow, by our tests."], "caution": "Some of these results are doubtful; see the notes after them.", "structure": {"cell": {"a": 7.441, "c": 10.164}, "sites": [["K", "4e", 0, 0, 0.1737], ["Sr", "2c", 0, 0.5, 0.25], ["P", "8g", 0.1586, 0.2193, 0.5338], ["O", "8g", 0.0535, 0.8045, 0.5651], ["O", "8g", 0.1134, 0.6926, 0.0415], ["O", "8g", 0.1887, 0.7521, 0.3369]], "relaxed_in": "r²SCAN", "starting_structure": "a measured one from the Crystallography Open Database"}, "values": {"host_band_gap_eV": 7.64, "stable_charges": [2, 1, 0], "further_charges_may_be_stable": true, "transition_levels": [{"charges": "+2/+1", "above_valence_band_eV": 5.94, "below_conduction_band_eV": 1.71}, {"charges": "+1/0", "above_valence_band_eV": null, "below_conduction_band_eV": null}]}, "ground_state": {"method": "r²SCAN", "program": "our DFT code", "energy_above_hull_meV_per_atom": 0, "magnetic_order": "none"}, "notes_on_the_results": {"notes": ["Charges from +2 to 0 were calculated, in a supercell of 76 atoms whose images lie 10.5 Å apart. There, at one k-point, VASP relaxed five defect structures with PBEsol, and then, with r²SCAN, the best at each charge that the defect held. A relaxation stops, often at its first step in the second functional, once it is predicted to gain under 4 meV more in the first or 8 meV in the second, and that gain is counted. One that runs out of steps may have up to 50 meV left. The size correction (after Kumagai and Oba) uses a static permittivity of 5.5 to 6.1 by axis.", "VASP then ran HSE06 on two of the defect's structures and on the perfect cell, with the atoms held. Those are the states that were stable in r²SCAN or might become so, and the hybrid hasn't tested any other charge. The valence-band top is the perfect cell's highest level, moved by r²SCAN's step from its k-point to the true top, and the gap of 7.6 eV is HSE06's by our DFT code.", "As the Fermi level rises through the gap, the defect's charge goes from +2 to +1, then 0. (+2/+1) lies 5.94 eV above the valence-band top and 1.71 eV below the conduction-band bottom. (+1/0) isn't settled: at a charge of 0, a further electron may well be held like the one before it, but this method can't show by how much. It isn't known whether the defect can turn negative.", "Counting from the valence-band top, the study from r²SCAN's energies, in the same gap, has (+2/+1) at 4.59 eV; (+1/0) not settled. Not all of that study's levels are settled.", "At a charge of +2, it has 12 O at 2.83 to 3.33 Å and 4 P at 3.19 Å. At a charge of +1, with one unpaired electron and 64% of the atoms' spin on one P and one O, it has 5 O at 2.43 to 2.92 Å.", "The study in r²SCAN traps an electron 3.05 eV from the conduction-band bottom, at a charge of +1. Methods can differ by half an eV or more on such a carrier, even on one structure.", "HSE06 often makes so wide a gap too narrow, by a few tenths of an eV or, in the widest, by over 2 eV, so levels may lie further from one edge or both than is given, and one just inside the true gap may be missed."]}, "run_times": {"this_property": ["Our DFT code, r²SCAN single point (19 atoms, 45 k-points): 7 s on 4 vCPUs (Intel Xeon).", "Our DFT code, HSE06 single point with band energies (19 atoms, 16 k-points, bands at 1 k-point): 42 s on 16 vCPUs (Intel Xeon).", "Our DFT code, r²SCAN single point with band energies (19 atoms, 4×4×4 k-mesh, bands at 4 k-points): 13 s on 4 vCPUs (Intel Xeon).", "Our DFT code, r²SCAN DFPT Γ-point phonons, permittivity and Born charges with their ground state (19 atoms, 45 k-points): 7.2 min on 16 vCPUs (Intel Xeon).", "pydefect, finite-size charge corrections, 11 runs: 2 to 7 s each on 4 vCPUs, summing to 29 s.", "Its runs, timed or not, include those on the perfect crystal, and the semilocal search for the defect's structures."]}}